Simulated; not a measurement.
{"formula": "PdPt3As", "space_group": "Cmcm", "property": "Bader charges", "method": {"name": "r²SCAN, with Bader's analysis of the density", "program": "our DFT code", "known_error": "In our tests on over 100 crystals, our DFT code's and VASP's mean charges of an element differed by 0.01 e in the median, and by about 0.3 e at most, in perchlorates, where our DFT code's match a calculation with all the electrons."}, "notes": ["A Bader charge is not an oxidation state: in a salt it's usually smaller, and in an alloy it also counts how the atoms share the space.", "Our own script averages the atoms' charges, and gives any maximum of the density on a bond between two like atoms of a non-metal or metalloid to those atoms.", "Electrons between the atoms, as in an electride, count as an atom's unless the density has a maximum there.", "The values leave out spin–orbit coupling."], "values": {"mean_charges_e": {"Pd": 0.06, "Pt": -0.19, "As": 0.5}, "mean_basin_volumes_Å3": {"Pd": 15.4, "Pt": 17.6, "As": 12.6}}, "structure": {"cell": {"a": 4.063, "b": 10.346, "c": 7.691}, "sites": [["Pd", "4c", 0, 0.1465, 0.25], ["Pt", "4c", 0, 0.8515, 0.25], ["Pt", "8f", 0, 0.3492, 0.5019], ["As", "4c", 0, 0.4972, 0.25]], "relaxed_in": "r²SCAN", "starting_structure": "a calculated one from the Alexandria database"}, "ground_state": {"method": "r²SCAN", "program": "our DFT code", "energy_above_hull_meV_per_atom": 41, "magnetic_order": "none"}, "run_times": {"this_property": ["Our DFT code, r²SCAN single point with Bader charges (10 atoms, 600 k-points): 36 s on 4 vCPUs (AMD EPYC)."]}}